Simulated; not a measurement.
{"material": "Si₀.₂₈₁₂₅Ge₀.₇₁₈₇₅/Si on Si₀.₂₁₈₇₅Ge₀.₇₈₁₂₅(001)", "family": "junctions of silicon, germanium and tin", "design": {"substrate": "Si0.21875Ge0.78125", "face": "001", "first": "Si0.28125Ge0.71875", "second": "Si"}, "junction": "Si₀.₂₈₁₂₅Ge₀.₇₁₈₇₅/Si on Si₀.₂₁₈₇₅Ge₀.₇₈₁₂₅(001)", "substrate": "Si0.21875Ge0.78125", "face": "001", "method": "VASP. Each layer is strained to the substrate's lattice and relaxed in r²SCAN+rVV10. Its band edges are HSE06's, plus the shift that spin–orbit coupling gives the valence edge in r²SCAN. A superlattice of the two, relaxed in r²SCAN, lines them up. An alloy's conduction edge is the centre of its lowest unfolded valley. Its valence edge comes from the centre of its cell's three top levels, split again by the standard three-band formula, with its parents' calculated splitting under this strain and the cell's own strength of spin–orbit coupling.", "check_against_measurements": {"summary": "Against 19 measured junctions on (001), the barrier for holes missed by 0.10 eV on average, which passed narrowly. Most were measured by only one laboratory each, 17 have pure silicon as one side, and only three differ in tin, by up to 10%. The four barriers for electrons all join silicon to alloys with at most 35% germanium, so those in germanium-rich or tin alloys are unchecked, as are junctions of germanium with its tin alloys, the (110) face and the gaps.", "properties": {"barrier for holes": {"bar": "met", "least_change_taken_as_resolved": "0.2 eV"}, "barrier for electrons": {"bar": "missed, with only four measured junctions against the six needed, though those were 0.05 eV off on average", "least_change_taken_as_resolved": "0.2 eV"}}}, "limits": "The atoms are at rest and the interfaces abrupt. Each layer is taken as coherent and uniform, whether or not it could be grown so. This method's gaps are mostly too small, by up to about 0.3 eV in cubic III–V compounds, 0.5 in cubic II–VI ones and 0.9 in ZnO, so it can close a narrow gap that is really open. Against the centre of the top levels in cells of 256 atoms, in r²SCAN without spin–orbit coupling, an alloy's valence edge was mostly within 0.04 eV, but up to 0.12 too low in alloys of very unlike anions, whose highest, partly localised level lay up to 0.18 above it. The small cell also mixes the valleys, so the conduction edge can lie 0.3 eV above the cell's lowest level, and is then uncertain by about 0.1.", "definition": "A barrier is the step in energy that a carrier meets in passing from the first layer into the second, as the mean of the superlattice's two interfaces. For electrons it is the second layer's conduction edge less the first's, and for holes the first layer's valence edge less the second's.", "barriers_eV": {"HSE06": {"electrons": -0.659, "holes": 0.306}, "HSE06 with spin–orbit coupling": {"electrons": -0.659, "holes": 0.371}}, "alignment_as_calculated": "of type II, with electrons in the second layer and holes in the first, whose edges lie 0.24 eV apart", "first_layer": {"material": "Si0.28125Ge0.71875", "cell": "one special quasirandom structure of 32 atoms", "unstrained_a_by_Vegards_law_A": 5.589, "mean_strain_in_plane_percent": 0.23, "strain_along_growth_axis_percent": -0.4, "mean_tensile_stress_in_plane_GPa": 0.5, "mean_bond_lengths_A": {"Ge–Ge": 2.443, "Si–Ge": 2.403, "Si–Si": 2.367}, "band_gap_eV": {"HSE06": 0.963, "HSE06 with spin–orbit coupling": 0.898}, "HSE06_valleys_above_conduction_edge_eV": {"Δ": [0.09, 0.08, 0.0], "X": [0.22, 0.18, 0.09], "L": [0.18, 0.18, 0.15, 0.17], "Γ": [0.79]}, "splitting_of_top_two_valence_bands_from_its_parents_under_this_strain_eV": 0.021, "small_cells_own_highest_level_above_the_valence_edge_eV": 0.003, "structure_before_relaxing": {"cell_A": [[7.922, 0.0, 0.0], [0.0, 7.922, 0.0], [0.0, 0.0, 11.154]], "symbols": ["Si", "Si", "Si", "Ge", "Ge", "Si", "Ge", "Ge", "Ge", "Ge", "Ge", "Si", "Ge", "Ge", "Ge", "Si", "Ge", "Si", "Ge", "Ge", "Ge", "Ge", "Ge", "Ge", "Si", "Ge", "Ge", "Ge", "Ge", "Ge", "Ge", "Si"], "positions_A": [[0.0, 0.0, 0.697], [1.981, 0.0, 2.091], [1.981, 1.981, 3.486], [0.0, 1.981, 4.88], [0.0, 0.0, 6.274], [1.981, 0.0, 7.668], [1.981, 1.981, 9.062], [0.0, 1.981, 10.457], [0.0, 3.961, 0.697], [1.981, 3.961, 2.091], [1.981, 5.942, 3.486], [0.0, 5.942, 4.88], [0.0, 3.961, 6.274], [1.981, 3.961, 7.668], [1.981, 5.942, 9.062], [0.0, 5.942, 10.457], [3.961, 0.0, 0.697], [5.942, 0.0, 2.091], [5.942, 1.981, 3.486], [3.961, 1.981, 4.88], [3.961, 0.0, 6.274], [5.942, 0.0, 7.668], [5.942, 1.981, 9.062], [3.961, 1.981, 10.457], [3.961, 3.961, 0.697], [5.942, 3.961, 2.091], [5.942, 5.942, 3.486], [3.961, 5.942, 4.88], [3.961, 3.961, 6.274], [5.942, 3.961, 7.668], [5.942, 5.942, 9.062], [3.961, 5.942, 10.457]]}, "structure_after_relaxing": {"cell_A": [[7.922, 0.0, 0.0], [0.0, 7.922, 0.0], [0.0, 0.0, 11.133]], "symbols": ["Si", "Si", "Si", "Ge", "Ge", "Si", "Ge", "Ge", "Ge", "Ge", "Ge", "Si", "Ge", "Ge", "Ge", "Si", "Ge", "Si", "Ge", "Ge", "Ge", "Ge", "Ge", "Ge", "Si", "Ge", "Ge", "Ge", "Ge", "Ge", "Ge", "Si"], "positions_A": [[0.004, -0.022, 0.723], [1.952, 0.012, 2.082], [1.979, 1.952, 3.434], [0.031, 1.97, 4.836], [0.032, -0.029, 6.263], [1.981, -0.013, 7.667], [1.976, 1.951, 9.032], [0.004, 1.943, 10.464], [0.009, 3.985, 0.673], [2.003, 3.945, 2.082], [1.953, 5.968, 3.468], [0.006, 5.95, 4.859], [0.005, 3.988, 6.225], [1.971, 3.976, 7.666], [1.981, 5.975, 9.088], [0.009, 5.979, 10.472], [3.957, -0.027, 0.73], [5.97, -0.012, 2.06], [5.943, 1.949, 3.438], [3.93, 1.962, 4.835], [3.93, -0.001, 6.287], [5.943, -0.011, 7.662], [5.946, 1.977, 9.056], [3.956, 1.997, 10.464], [3.952, 3.989, 0.681], [5.919, 3.974, 2.059], [5.97, 5.974, 3.474], [3.957, 5.959, 4.858], [3.956, 3.961, 6.249], [5.951, 3.972, 7.659], [5.942, 5.946, 9.113], [3.952, 5.93, 10.472]]}}, "second_layer": {"material": "Si", "cell": "four atoms", "unstrained_a_by_Vegards_law_A": 5.432, "mean_strain_in_plane_percent": 3.13, "strain_along_growth_axis_percent": -2.4, "mean_tensile_stress_in_plane_GPa": 5.3, "mean_bond_lengths_A": {"Si–Si": 2.383}, "band_gap_eV": {"HSE06": 0.611, "HSE06 with spin–orbit coupling": 0.61}, "HSE06_valleys_above_conduction_edge_eV": {"Δ": [0.51, 0.51, 0.0], "X": [0.64, 0.64, 0.2], "L": [1.12, 1.12, 1.12, 1.12], "Γ": [2.31]}, "r2SCAN_splitting_of_top_two_valence_bands_eV": 0.368, "structure_before_relaxing": {"cell_A": [[3.961, 0.0, 0.0], [0.0, 3.961, 0.0], [0.0, 0.0, 5.277]], "symbols": ["Si", "Si", "Si", "Si"], "positions_A": [[0.0, 0.0, 0.66], [1.981, 0.0, 1.979], [1.981, 1.981, 3.298], [0.0, 1.981, 4.617]]}, "structure_after_relaxing": {"cell_A": [[3.961, 0.0, 0.0], [0.0, 3.961, 0.0], [0.0, 0.0, 5.302]], "symbols": ["Si", "Si", "Si", "Si"], "positions_A": [[-0.0, 0.0, 0.663], [1.981, -0.0, 1.988], [1.981, 1.981, 3.314], [0.0, 1.981, 4.639]]}}, "superlattice_before_relaxing": {"cell_A": [[7.922, 0.0, 0.0], [0.0, 7.922, 0.0], [0.0, 0.0, 32.605]], "symbols": ["Si", "Si", "Si", "Ge", "Ge", "Si", "Ge", "Ge", "Ge", "Ge", "Ge", "Si", "Ge", "Ge", "Ge", "Si", "Ge", "Si", "Ge", "Ge", "Ge", "Ge", "Ge", "Ge", "Si", "Ge", "Ge", "Ge", "Ge", "Ge", "Ge", "Si", "Si", "Si", "Si", "Ge", "Ge", "Ge", "Ge", "Si", "Ge", "Si", "Ge", "Ge", "Si", "Ge", "Ge", "Ge", "Si", "Si", "Si", "Si", "Si", "Si", "Si", "Si", "Si", "Si", "Si", "Si", "Si", "Si", "Si", "Si", "Si", "Si", "Si", "Si", "Si", "Si", "Si", "Si", "Si", "Si", "Si", "Si", "Si", "Si", "Si", "Si", "Si", "Si", "Si", "Si", "Si", "Si", "Si", "Si", "Si", "Si", "Si", "Si", "Si", "Si", "Si", "Si"], "positions_A": [[0.004, 7.9, 0.723], [1.952, 0.012, 2.082], [1.979, 1.952, 3.434], [0.031, 1.97, 4.836], [0.032, 7.893, 6.263], [1.981, 7.91, 7.667], [1.976, 1.951, 9.032], [0.004, 1.943, 10.464], [0.009, 3.985, 0.673], [2.003, 3.945, 2.082], [1.953, 5.968, 3.468], [0.006, 5.95, 4.859], [0.005, 3.988, 6.225], [1.971, 3.976, 7.666], [1.981, 5.975, 9.088], [0.009, 5.979, 10.472], [3.957, 7.896, 0.73], [5.97, 7.91, 2.06], [5.943, 1.949, 3.438], [3.93, 1.962, 4.835], [3.93, 7.922, 6.287], [5.943, 7.912, 7.662], [5.946, 1.977, 9.056], [3.956, 1.997, 10.464], [3.952, 3.989, 0.681], [5.919, 3.974, 2.059], [5.97, 5.974, 3.474], [3.957, 5.959, 4.858], [3.956, 3.961, 6.249], [5.951, 3.972, 7.659], [5.942, 5.946, 9.113], [3.952, 5.93, 10.472], [0.004, 7.9, 11.857], [1.952, 0.012, 13.215], [1.979, 1.952, 14.567], [0.031, 1.97, 15.969], [0.009, 3.985, 11.806], [2.003, 3.945, 13.216], [1.953, 5.968, 14.601], [0.006, 5.95, 15.992], [3.957, 7.896, 11.863], [5.97, 7.91, 13.193], [5.943, 1.949, 14.571], [3.93, 1.962, 15.968], [3.952, 3.989, 11.814], [5.919, 3.974, 13.192], [5.97, 5.974, 14.608], [3.957, 5.959, 15.992], [7.922, 7.922, 17.362], [1.981, 7.922, 18.688], [1.981, 1.981, 20.013], [7.922, 1.981, 21.339], [7.922, 7.922, 22.664], [1.981, 7.922, 23.99], [1.981, 1.981, 25.315], [7.922, 1.981, 26.64], [7.922, 7.922, 27.966], [1.981, 7.922, 29.291], [1.981, 1.981, 30.617], [7.922, 1.981, 31.942], [7.922, 3.961, 17.362], [1.981, 3.961, 18.688], [1.981, 5.942, 20.013], [7.922, 5.942, 21.339], [7.922, 3.961, 22.664], [1.981, 3.961, 23.99], [1.981, 5.942, 25.315], [7.922, 5.942, 26.64], [7.922, 3.961, 27.966], [1.981, 3.961, 29.291], [1.981, 5.942, 30.617], [7.922, 5.942, 31.942], [3.961, 7.922, 17.362], [5.942, 7.922, 18.688], [5.942, 1.981, 20.013], [3.961, 1.981, 21.339], [3.961, 7.922, 22.664], [5.942, 7.922, 23.99], [5.942, 1.981, 25.315], [3.961, 1.981, 26.64], [3.961, 7.922, 27.966], [5.942, 7.922, 29.291], [5.942, 1.981, 30.617], [3.961, 1.981, 31.942], [3.961, 3.961, 17.362], [5.942, 3.961, 18.688], [5.942, 5.942, 20.013], [3.961, 5.942, 21.339], [3.961, 3.961, 22.664], [5.942, 3.961, 23.99], [5.942, 5.942, 25.315], [3.961, 5.942, 26.64], [3.961, 3.961, 27.966], [5.942, 3.961, 29.291], [5.942, 5.942, 30.617], [3.961, 5.942, 31.942]]}, "superlattice_after_relaxing": {"cell_A": [[7.922, 0.0, 0.0], [0.0, 7.922, 0.0], [0.0, 0.0, 32.605]], "symbols": ["Si", "Si", "Si", "Ge", "Ge", "Si", "Ge", "Ge", "Ge", "Ge", "Ge", "Si", "Ge", "Ge", "Ge", "Si", "Ge", "Si", "Ge", "Ge", "Ge", "Ge", "Ge", "Ge", "Si", "Ge", "Ge", "Ge", "Ge", "Ge", "Ge", "Si", "Si", "Si", "Si", "Ge", "Ge", "Ge", "Ge", "Si", "Ge", "Si", "Ge", "Ge", "Si", "Ge", "Ge", "Ge", "Si", "Si", "Si", "Si", "Si", "Si", "Si", "Si", "Si", "Si", "Si", "Si", "Si", "Si", "Si", "Si", "Si", "Si", "Si", "Si", "Si", "Si", "Si", "Si", "Si", "Si", "Si", "Si", "Si", "Si", "Si", "Si", "Si", "Si", "Si", "Si", "Si", "Si", "Si", "Si", "Si", "Si", "Si", "Si", "Si", "Si", "Si", "Si"], "positions_A": [[0.004, 7.929, 0.697], [1.951, 0.024, 2.064], [1.979, 1.953, 3.43], [0.031, 1.97, 4.834], [0.032, 7.891, 6.259], [1.98, 7.908, 7.667], [1.976, 1.95, 9.035], [0.006, 1.943, 10.474], [0.003, 3.955, 0.653], [2.002, 3.935, 2.063], [1.951, 5.969, 3.442], [0.006, 5.951, 4.844], [0.005, 3.991, 6.221], [1.971, 3.977, 7.665], [1.981, 5.975, 9.092], [0.01, 5.98, 10.48], [3.957, 7.922, 0.708], [5.971, 7.921, 2.042], [5.943, 1.947, 3.437], [3.929, 1.962, 4.833], [3.929, 7.918, 6.282], [5.942, 7.911, 7.662], [5.947, 1.977, 9.061], [3.955, 1.996, 10.472], [3.958, 3.961, 0.666], [5.921, 3.965, 2.052], [5.971, 5.977, 3.453], [3.956, 5.959, 4.842], [3.957, 3.964, 6.245], [5.952, 3.974, 7.66], [5.942, 5.947, 9.118], [3.951, 5.931, 10.48], [0.005, 7.899, 11.87], [1.952, 0.012, 13.233], [1.98, 1.953, 14.583], [0.027, 1.978, 15.986], [0.013, 3.987, 11.818], [2.005, 3.948, 13.233], [1.954, 5.97, 14.628], [0.0, 5.944, 16.023], [3.957, 7.895, 11.877], [5.971, 7.909, 13.21], [5.942, 1.956, 14.577], [3.934, 1.965, 15.988], [3.949, 3.991, 11.823], [5.918, 3.977, 13.197], [5.969, 5.969, 14.623], [3.961, 5.957, 16.028], [7.926, 7.904, 17.358], [1.974, 7.92, 18.697], [1.974, 1.983, 20.013], [7.922, 1.983, 21.343], [7.921, 7.921, 22.663], [1.981, 7.922, 23.987], [1.981, 1.981, 25.313], [7.922, 1.98, 26.639], [7.922, 7.922, 27.966], [1.988, 7.922, 29.283], [1.983, 1.975, 30.614], [7.921, 1.947, 31.928], [7.927, 3.979, 17.349], [1.978, 3.963, 18.684], [1.98, 5.939, 20.017], [7.92, 5.939, 21.338], [7.921, 3.962, 22.666], [1.981, 3.961, 23.988], [1.981, 5.941, 25.313], [7.922, 5.942, 26.639], [7.922, 3.961, 27.964], [1.976, 3.961, 29.293], [1.981, 5.947, 30.613], [7.928, 5.976, 31.94], [3.958, 7.93, 17.392], [5.948, 7.926, 18.689], [5.948, 1.983, 20.012], [3.961, 1.981, 21.332], [3.962, 7.923, 22.66], [5.941, 7.922, 23.988], [5.942, 1.981, 25.314], [3.962, 1.983, 26.639], [3.962, 7.921, 27.955], [5.935, 7.92, 29.285], [5.939, 1.974, 30.612], [3.962, 1.997, 31.941], [3.957, 3.953, 17.361], [5.944, 3.957, 18.675], [5.942, 5.938, 20.006], [3.963, 5.94, 21.337], [3.962, 3.96, 22.662], [5.942, 3.96, 23.989], [5.941, 5.941, 25.313], [3.961, 5.938, 26.638], [3.962, 3.962, 27.971], [5.946, 3.963, 29.296], [5.941, 5.947, 30.622], [3.956, 5.925, 31.942]]}, "run_times": ["r²SCAN+rVV10 relaxation of a strained layer in VASP, 2 runs (4 to 32 atoms): 154 to 1,375 s each on 16 vCPUs (AMD EPYC).", "r²SCAN and HSE06 levels of a strained layer in VASP, 2 runs (4 to 32 atoms): 29 to 3,039 s each on 16 vCPUs (AMD EPYC, Intel Xeon).", "r²SCAN levels of a strained layer, without and with spin–orbit coupling, in VASP, 2 runs (4 to 32 atoms): 34 to 872 s each on 16 vCPUs (AMD EPYC).", "r²SCAN relaxation of the superlattice in VASP (96 atoms): 1,021 s on 60 vCPUs (AMD EPYC)."]}